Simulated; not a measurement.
{"formula": "KLu(C2O4)2·4H2O", "space_group": "I4_1/a", "property": "effective masses", "method": {"name": "r²SCAN+rVV10 without spin–orbit coupling or phonons, as the bare bands' conductivity masses, averaged over each edge's carriers at 300 K", "program": "The DFT code and BoltzTraP2 26.3.1"}, "notes": ["A carrier's mass is the harmonic mean over directions.", "The distance to the next band is the least at one k-point, among the states within 0.1 eV of the edge.", "A density-of-states mass gives the effective density of states at 300 K, and can lie under the conductivity mass where a band isn't parabolic.", "r²SCAN puts lutetium's filled 4f level too high, so it may form the valence top here or mix into it, where a real crystal's doesn't.", "Coordinates of k are in the reciprocal axes of the conventional cell.", "The remaining notes are on the crystal's structure and ground state.", "The gap in r²SCAN+rVV10 is typically 20 to 30% too narrow, by our tests."], "caution": "Some of these results are doubtful; see the notes after them.", "structure": {"origin_choice": 2, "cell": {"a": 11.264, "c": 8.66}, "sites": [["K", "4a", 0, 0.25, 0.125], ["Lu", "4b", 0, 0.25, 0.625], ["H", "16f", 0.0912, 0.006, 0.8632], ["H", "16f", 0.1684, 0.4991, -0.0125], ["C", "16f", 0.0041, 0.4763, 0.4172], ["O", "16f", 0.004, 0.053, 0.6887], ["O", "16f", 0.0107, 0.3665, 0.4022], ["O", "16f", 0.1478, 0.4561, 0.0822]], "relaxed_in": "r²SCAN+rVV10", "starting_structure": "a measured one from the Crystallography Open Database"}, "values": {"electron_mass_mₑ": 6.7, "electron_masses_by_direction_mₑ": {"in the ab plane": 6.1, "along c": 8.4}, "electron_density_of_states_mass_mₑ": 5.2, "effective_density_of_conduction_states_at_300_K_per_cm3": 3e+20, "conduction_bottom_at": "Γ", "distance_to_the_next_conduction_band_eV": 0.02, "hole_mass_mₑ": 4.8, "hole_masses_by_direction_mₑ": {"in the ab plane": 3.4, "along c": 28}, "hole_density_of_states_mass_mₑ": 15, "effective_density_of_valence_states_at_300_K_per_cm3": 1.4e+21, "valence_top_at": "near k = (0, 0, 0.38)", "distance_to_the_next_valence_band_eV": 0.0}, "ground_state": {"method": "r²SCAN+rVV10", "program": "dft", "energy_above_hull_meV_per_atom": 31, "magnetic_order": "none"}, "notes_on_the_results": {"notes": ["The valence band comes within 0.02 eV of its top at Γ too.", "Two bands meet at the valence top, to within 5 meV."], "on_the_method": {"known_error": "We have no test on bands as narrow as its electrons' and holes', whose masses depend strongly on the functional, and whose real carriers often hop as small polarons."}}, "run_times": {"this_property": ["r²SCAN+rVV10 single point with band energies, 6 runs (52 atoms, 3×3×3 k-mesh): from 8 s (bands at 1 k-point) to 86 s (bands at 320 k-points) on 16 vCPUs (AMD EPYC), summing to 4.0 min.", "BoltzTraP2, band interpolation and Boltzmann transport (52 atoms, 10 bands, 374 irreducible k-points): 6 s on 4 vCPUs (AMD EPYC).", "Together these used 65 vCPU-minutes."]}}